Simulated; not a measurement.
{"formula": "Fe2O3", "space_group": "Ia-3", "property": "vacancy", "of": {"defect": "O vacancy", "charge": 0}, "method": {"name": "r²SCAN+U (U = 2.5 eV on Fe) supercell, relaxed in a fixed cell", "program": "dft", "known_error": ""}, "notes": ["It is in an antiferromagnetic supercell of 80 atoms that repeats every 9.4 Å.", "With a U, the energy of elemental O has a shift that is fitted to measured formation enthalpies.", "In the compound the chemical potential of O is at most its element's, and wherever it is lower, the vacancy costs less by as much.", "Only the neutral defect was calculated, though in a crystal with a gap a charged one may cost less.", "The remaining notes are on the crystal's structure and ground state.", "A real form can lie above another if it is made at high pressure or temperature. DFT can also misrank two forms, as r²SCAN puts rutile above anatase, and hcp Co above bcc.", "In our tests on oxides, the gap in r²SCAN with a U missed measured ones by 0.5 eV on average, and was about as often too wide as too narrow.", "r²SCAN+U can choose the wrong magnetic order, or give one to a crystal that really has none."], "caution": "Some of these results are doubtful; see the notes after them.", "values": {"formation_energy_with_its_atom_put_in_its_element_eV": 3.52, "element_as": "O₂'s fitted energy", "change_of_net_moment_muB": 0.0}, "structure": {"cell": {"a": 9.422}, "sites": [["Fe", "8a", 0, 0, 0], ["Fe", "24d", 0.284, 0, 0.25], ["O", "48e", 0.0944, 0.1424, 0.6314]], "relaxed_in": "r²SCAN+U (U = 2.5 eV on Fe)", "starting_structure": "a calculated one from the Materials Project"}, "ground_state": {"method": "r²SCAN+U", "program": "dft", "energy_above_hull_meV_per_atom": 39, "magnetic_order": "antiferromagnetic"}, "notes_on_the_results": {"notes": ["Those differ slightly, which adds to the error of any difference between the runs, and can by itself fail a check.", "A magnetic order or a slight distortion makes its O atoms unlike, and this is the cheapest that was calculated.", "Relaxing moves the nearest atoms: 4 Fe by 0.10 to 0.23 Å outwards.", "The crystal's gap in r²SCAN+U is 2.12 eV, and the vacancy leaves 1.0 electrons in it, about 0.3 eV above the valence band, and 2.0 electrons in it, about 0.8 eV above the valence band.", "Taken as a simple anion's, the vacancy frees two electrons. A U can hold them on single atoms, so relaxations were started with them on chosen atoms, and with none chosen. In the lowest, they go mainly to 1 Fe at 2.0 Å and 1 Fe at 2.1 Å from the empty site. The moment within those atoms' spheres is 3.3 μB, against 3.9 to 4.0 in the crystal. Of the three starts, one ended in that state. The start on 2 Fe at 2.0 Å ended with them on 2 Fe at 2.0 Å, 0.08 eV higher. The start on 1 Fe at 2.0 Å and 1 Fe at 3.5 Å ended with them on 2 Fe at 2.0 Å, 0.08 eV higher. Other placements may be lower.", "A learned potential (PET-OMat) gave DFT its first guesses, and found no other low minimum by pushing the atoms around this vacancy. Also relaxed: another O, 0.01 eV higher, or less, since a start of its electrons didn't finish (its largest move is O's 0.27 Å and its highest filled level lies about 0.8 eV above the valence band); a third O, 0.01 eV higher, or less, since a start of its electrons didn't finish (its largest move is O's 0.30 Å and its highest filled level lies about 0.8 eV above the valence band); a fourth O, 0.02 eV higher (its largest move is O's 0.28 Å and its highest filled level lies about 0.8 eV above the valence band); a further O, 0.04 eV higher; a further O, 0.10 eV higher.", "The remaining notes are on the crystal's structure and ground state.", "The crystal lies 39 meV per atom above another structure of this formula, a measured one (COD 2101167) in space group R-3c.", "In its magnetic order, a distortion strains the crystal by up to 0.6% and shifts atoms by up to 0.04 Å, which is averaged out in the structure that is given."]}, "run_times": {"this_property": ["The learned potential PET-OMat, relaxations of a supercell with a vacancy (79 atoms, 6 defect positions): 1.7 min on 16 vCPUs (AMD EPYC).", "r²SCAN+U relaxation in a fixed cell, 15 runs (8 k-points, spin-polarised): from 72 s (80 atoms, 5 steps) to 5.6 min (79 atoms, 6 steps) on 16 vCPUs (AMD EPYC), summing to 45 min.", "r²SCAN+U single point, 8 runs (spin-polarised): from 21 s (80 atoms, 8 k-points) to 3.7 min (79 atoms, 3×3×3 k-mesh) on 16 vCPUs, summing to 17 min.", "r²SCAN+U relaxation in a fixed cell, with its SCF unconverged, 4 runs (79 atoms, 8 k-points, spin-polarised): 12 to 16 min each on 16 vCPUs (AMD EPYC), summing to 54 min.", "r²SCAN+U relaxation in a fixed cell, 2 runs (79 atoms, 8 k-points, spin-polarised): 48 min (5 steps) and 54 min (6 steps) on 32 vCPUs (AMD EPYC).", "Together these used 86 vCPU-hours.", "Its runs, timed or not, include those on the perfect crystal, but not any shared ones behind its element's energy."]}}